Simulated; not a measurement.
{"formula": "CsLaIn2Br6", "space_group": "R3", "property": "orbital make-up of the electronic states", "method": {"name": "r²SCAN+rVV10, with Löwdin's projections of the states", "program": "our DFT code", "known_error": "In our tests on 61 crystals, our DFT code and VASP agreed within 0.05 eV on a centre and 1 point on a share nine times in ten, but another choice of orbitals often changes a share by 10 to 60% of itself, and typically moves a centre by 0.1 eV, or by 0.3 for an early metal's d and 0.7 for a metal's p."}, "notes": ["Our DFT code projects the states on free atoms' orbitals, made orthogonal by Löwdin's method, and our own script averages over energy, so counts and shares are approximate.", "A shell's centre is the mean energy of the middle 80% of its filled states, over all its element's atoms, and its marks are the means around their 10% and 90% points. Its count includes its share of the bonds, so a formally empty shell has one too.", "Energies are from the valence-band top, and states are counted down to −12 eV, or −17 for Cs 5p, La 5d, In 5s, In 5p and Br 4p. A shell may have gaps between its marks, so its centre is a mean and needn't be a level. Weight in a distant band can pull a mark far out, and the centre too.", "The shares of the highest filled and the lowest empty state are means over any states that are degenerate with them. Those within 0.3 eV can differ, since a flatter band nearby can outweigh that state.", "The rest of the states lies in shells that aren't named, such as most elements' outer s, or in no orbital, as between the atoms. Most metals' empty p shells aren't projected on, so their neighbours' counts and shares take in part of that weight.", "The empty d shell of Cs isn't projected on, so the other atoms' shares take in part of that weight.", "The d shell of La is wide enough to take in part of the neighbours' states, so its weight in the filled states can be too high.", "The f shell of La is empty in the free atom, so its count is mixed in from other states, and its weight in the filled states depends much on the projection.", "r²SCAN puts the empty f levels of La too low, so their share of the lowest empty states can be too high.", "These states are calculated without spin–orbit coupling, which would split Br 4p, Cs 5p and In 5p.", "The remaining notes are on the crystal's structure and ground state.", "The gap of a halide in r²SCAN+rVV10 is typically 25 to 35% too narrow, by our tests."], "caution": "The crystal's structure or ground state is in some doubt; see the notes after the results.", "values": {"filled_shells": {"Cs 5p": {"electrons_per_atom": 6.0, "centre_eV": -7.66, "lower_mark_eV": -7.7, "upper_mark_eV": -7.6}, "La 5d": {"electrons_per_atom": 1.6, "centre_eV": null, "lower_mark_eV": null, "upper_mark_eV": -1.6}, "La 4f": {"electrons_per_atom": 0.2, "centre_eV": -1.78, "lower_mark_eV": -2.7, "upper_mark_eV": -0.3}, "In 5s": {"electrons_per_atom": 1.9, "centre_eV": -2.26, "lower_mark_eV": -4.5, "upper_mark_eV": -0.1}, "In 5p": {"electrons_per_atom": 0.9, "centre_eV": null, "lower_mark_eV": null, "upper_mark_eV": -1.2}, "Br 4p": {"electrons_per_atom": 5.4, "centre_eV": -2.22, "lower_mark_eV": -3.4, "upper_mark_eV": -1.3}}, "shares_within_0.3_eV_of_the_valence_band_top_percent": {"In 5s": 46, "Br 4p": 45, "In 5p": 4, "La 5d": 3, "La 4f": 1, "the rest": 2}, "shares_within_0.3_eV_of_the_conduction_band_bottom_percent": {"La 4f": 94, "In 5p": 2, "Br 4p": 1, "La 5d": 1, "the rest": 1}, "shares_of_the_highest_filled_state_percent": {"In 5s": 47, "Br 4p": 42, "In 5p": 6, "La 5d": 4, "La 4f": 1, "the rest": 1}, "shares_of_the_lowest_empty_state_percent": {"La 4f": 80, "In 5p": 14, "La 5d": 1, "Br 4p": 1, "the rest": 4}}, "structure": {"cell": {"a": 8.462, "c": 18.9}, "sites": [["Cs", "3a", 0, 0, 0], ["La", "3a", 0, 0, 0.4569], ["In", "3a", 0, 0, 0.2345], ["In", "3a", 0, 0, 0.7584], ["Br", "9b", 0.0603, 0.3316, 0.5297], ["Br", "9b", 0.0441, 0.7657, 0.3506]], "relaxed_in": "r²SCAN+rVV10", "starting_structure": "a calculated one from the Alexandria database"}, "ground_state": {"method": "r²SCAN+rVV10", "program": "our DFT code", "energy_above_hull_meV_per_atom": 86, "magnetic_order": "none"}, "notes_on_the_results": {"notes": ["Part of La 5d lies far down, among the s bands, which pull its lower mark down to −13.5 eV, and can pull its centre too, which comes out at −3.70 eV, so neither is given as a value.", "Part of In 5p lies far down, among the s bands, which pull its lower mark down to −14.4 eV, and can pull its centre too, which comes out at −4.18 eV, so neither is given as a value.", "The highest energy at which Cs 5p holds most of the states is −7.62 eV, and the next band begins 2.90 eV above that.", "The remaining notes are on the crystal's structure and ground state.", "The crystal's relaxation moved far from the starting structure."]}, "run_times": {"this_property": ["Our DFT code, r²SCAN+rVV10 single point with density of states (10 atoms, 4×4×4 k-mesh, 8×8×8 k-mesh for the density of states): 40 s on 16 vCPUs (Intel Xeon)."]}}